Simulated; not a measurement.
{"title": "A matched pair for the selective deposition of HfO₂: Hf(OtBu)₄, with no inhibitor, on TiSi₂(001) and on HfO₂", "precursor": "Hf(OtBu)₄ [tetrakis(tert-butoxo)hafnium]", "series": ["Selective deposition: Hf(OtBu)₄ [tetrakis(tert-butoxo)hafnium], with no inhibitor, on two surfaces. The first is each member in turn, and the second is amorphous HfO₂ with 6.7 OH per nm²"], "method": "Plane-wave PAW DFT, on periodic slabs. Learned potentials quenched any glass and proposed the poses and paths, and r²SCAN+rVV10 refined the lowest, so it gives the structures, bond lengths and charges. The other functionals' energies are single points on those structures, with hybrids only where the slab has a gap. A lower pose or path may exist, and only a few sorts of first reaction were searched.", "known_errors": "Such calculations failed our test of whether they predict a measured selectivity. A kinetic rule, which we fixed beforehand, turned their energies into a call of growth on one surface, on the other, or with no selectivity. It was right for 22 of 50 published cases (44%), where always saying “no selectivity” is right for 25. Of the 25 selective cases it got 6 and had 3 backwards, and it called 9 of the other 25 selective. Where all the functionals agreed it was right for 19 of 38. On 24 further cases it got 11, as does that same guess. This tests the slabs, the energies and that rule together, and says nothing of any one energy's accuracy. The simpler comparisons of rates that are given here weren't tested themselves, and neither they nor the methods' agreement should be read as a forecast of whether or where a film grows. Each surface is one small, ideal patch, which is taken to stay as it is. A rate is that of the most reactive site that was found, however scarce, so a face with few such sites can seem as reactive as one with many. Steps, grain boundaries, dirt, later reactions, the precursor's decomposition in the gas and the growth of nuclei are left out, so a ratio of first steps' rates isn't a film's selectivity. This method's transition states missed our check against measurements: r²SCAN+rVV10 put 18 of 19, mostly of small molecules on silicon and metals, lower against the gas than experiments do, and was off by 0.38 eV on average (76% of their mean size, or 3.7 decades in a rate at 250 °C), and rev-vdW-DF2 by 0.30 eV (59%). A second check judged r²SCAN+rVV10's mean errors by pass marks that we fixed beforehand. Its measurements are mostly of small molecules, and its desorptions mostly of weakly bound ones, near 200 K. The 55 free-energy barriers to desorption from metals were 22% off, mostly too high, which passes, but is no better than guessing one value for all (rev-vdW-DF2 was 30% off, mostly too low, and misses). Without Au and Ag r²SCAN+rVV10's error is 32%, which would miss. The 31 on bare oxides and graphite were 18% off, which passes (rev-vdW-DF2 was 29% off, and misses). The 20 prefactors of desorption were 1.5 decades off, mostly too high, which only just passes, but is no better than guessing one value for all. The 16 free-energy barriers to a first reaction on metals were 26% off, mostly too low, which misses (rev-vdW-DF2 was 26% off, mostly too low, and misses). The 14 free-energy barriers to a layer's decomposition on metals were 51% off, mostly too high, which misses, and is no better than guessing one value for all (rev-vdW-DF2 was 50% off, and misses). The worst was four times too high, in a perfect layer that left its fragments no free site, and 3 more layers gave no value. The 10 chances that a precursor reacts at a collision were 4.2 decades off, too high in 8, which misses, and is no better than guessing one value for all (rev-vdW-DF2 was 4.0 decades off, too high in 8, and misses). About half of those references are our estimates from the dose that saturates a face, whereas the calculation is for its best site. The 12 chances that H₂ or CH₄ reacts at a collision with a metal were 1.6 decades off, too high in 12, which passes (rev-vdW-DF2 was 1.0 decades off, too high in 10, and passes). The 43 full layers' densities were 27% off, which misses. On metals the outcome was right for 42 of 43 molecules that react on heating, and 18 of 27 that leave whole, which misses. Another 5 of its slowest cases hadn't ended. No rate was checked for a precursor of Mo, Ru or Hf, on a native oxide, or for any precursor on a layer. The TiSi₂(001) slab isn't in its lowest form. The values here count from the slab as it was prepared, unless they say otherwise. We didn't test whether a state has taken a lower form.", "definitions": "Energies are electronic ones, in eV, with no zero-point term. A binding energy, a top and a reaction energy count from the surface and the molecule apart, and are negative where they lie lower. A reaction's top is its highest saddle, or what stands in for one, and its products may lie higher still. Its barrier is that top above the whole molecule's bound state, as it's given. No barrier was searched between that state and the gas or a path's start, so the desorption barrier is taken as the binding's size. A reaction's values are those of the site where its path was followed, and its product may lie lower at another. A table of the fastest reaction's rates takes each method's own fastest at each temperature. A star marks what is bound to the surface, and ·H a molecule or ligand that has taken up a hydrogen.", "rates": {"about": "Rates are by transition-state theory, from each named method's energies on r²SCAN+rVV10's structures, with a value for each temperature. The spread is the range of the methods' logarithms. rev-vdW-DF2 and optB88-vdW are close kin, so their agreement shows little. Gases are ideal, with their translation, rigid rotation, symmetry number and spin. Calculated vibrations are r²SCAN+rVV10's harmonic ones, of the whole molecule and of the surface's light atoms that it engages. A small imaginary one counts as real, and any under 50 cm⁻¹ is raised to that. Estimated vibrations come from a rule of ours, which turns a gas's rigid motions into soft vibrations and is fitted to calculated ones, so their prefactors are only typical ones. On 919 calculated states, most of them outside that fit, it misses the free energy's thermal part by 12% on average (about 13-fold in a rate at 280 °C), and by far more with bulky ligands, so it's shifted to match a like calculated state where there is one. Every site is taken to cover 0.2 nm², to match the calculated one, to ignore its neighbours and to trap each molecule that strikes it while it's empty. Desorption follows from that by detailed balance. “At once” marks a constant over kT/h, about 10¹³ s⁻¹, where this theory fails and no spread is given. A reaction's rate is how fast an unreacted site is converted for good, if that were its only reaction. A product can fall back until its by-product leaves, or until a further step uses it up, which is assumed to take a second. Only the time that a site spends unreacted is counted, so a rate can exceed that step's. An H atom that splits off an arriving molecule on a metal is assumed not to return. The rate includes the wait for a molecule, so it can't exceed the collisions, and methods that all reach that limit may still differ on the barrier. Tunnelling, other conformers and a weakly bound molecule's free gliding are left out, so the spread isn't the whole error. These are single steps on an ideal face, and not rates of growth.", "celsius": [150, 250, 350], "pressures_Pa": {"precursor": 10}}, "surfaces": {"TiSi₂(001)": {"is": "bare C54-TiSi₂(001)", "note": "This four-layer slab takes a slight (2×1) distortion, which is calculated and not a measured one.", "work_function_eV": {"r²SCAN+rVV10": 3.84}}, "HfO₂": {"is": "amorphous HfO₂ with 6.7 OH per nm²", "note": "This is one patch of 1.2 nm² of one glass, whose sites differ from each other and from other patches'.", "slab's_band_edges_from_the_vacuum_eV": {"r²SCAN+rVV10": {"highest_filled": -5.68, "lowest_empty": -1.39}, "HSE06-D3(BJ)": {"highest_filled": -6.37, "lowest_empty": -1.07}}}}, "precursor_on_the_clean_surfaces": {"TiSi₂(001)": {"cell": "1.57 nm², 96 atoms before the gas, 3×3 k-points and 540 eV", "whole_molecule": {"held_by": "2 bonds between its O and the face's Ti and 2 bonds between its Hf and the face's Si", "shortest_distances_Å": {"its O to the face's Ti": 2.02, "its Hf to the face's Si": 2.76}, "its_most_stretched_bond": "Hf–O, by 15%", "bader_charge_of_the_bound_molecule_e": -0.5, "binding_energy_eV": {"r²SCAN+rVV10": -3.54, "rev-vdW-DF2": -3.2, "optB88-vdW": -3.53, "spread": "0.34 eV (10%)"}, "vibrations": "calculated", "desorption": {"log10_prefactor_per_second_at_250_C": 24.5, "log10_rate_constant_per_second": {"r²SCAN+rVV10": [-17.1, -9.1, -3.7], "rev-vdW-DF2": [-13.0, -5.8, -1.0], "optB88-vdW": [-16.9, -9.0, -3.6], "spread": [4.1, 3.3, 2.7]}}}, "fastest_reaction_by_r²SCAN+rVV10_at_250_C": {"equation": "Hf(OtBu)₄ → C₁₆H₃₅HfO₄* + H*, by C–H scission", "doubts": ["Some of these results are doubtful; see the notes after them."], "sort": "scission of one of its C–H bonds", "lengths_at_its_top_Å": {"C–H, parting": 1.65}, "bader_charge_of_the_gas's_atoms_at_its_end_e": -1.57, "barrier_eV": {"r²SCAN+rVV10": 0.88, "rev-vdW-DF2": 0.84, "optB88-vdW": 0.91, "spread": "0.07 eV (8%)"}, "top_eV": {"r²SCAN+rVV10": -2.66, "rev-vdW-DF2": -2.36, "optB88-vdW": -2.63, "spread": "0.30 eV (11%)"}, "reaction_energy_eV": {"r²SCAN+rVV10": -2.85, "rev-vdW-DF2": -2.51, "optB88-vdW": -2.83, "spread": "0.34 eV (12%)"}, "vibrations": "calculated and estimated", "log10_prefactor_per_second_at_250_C": 12.2, "notes_on_the_results": {"doubts": ["By r²SCAN+rVV10 at 250 °C its H could return within a second, so its rate holds only if that H is carried off."]}}, "log10_rate_of_the_fastest_reaction_per_site_per_second": {"r²SCAN+rVV10": [3.5, 4.0, 4.0], "rev-vdW-DF2": [3.8, 4.0, 4.0], "optB88-vdW": [3.2, 4.0, 4.0], "spread": [0.6, 0.0, 0.0]}, "other_reactions": [{"equation": "Hf(OtBu)₄ → Hf(OtBu)₃* + OtBu*", "doubts": ["Some of these results are doubtful; see the notes after them."], "r²SCAN+rVV10": {"top_eV": -2.72, "reaction_energy_eV": -3.45}, "notes_on_the_results": {"doubts": ["At 250 °C its product mostly falls back.", "Its saddle is very loose, or another motion's.", "Its reaction energy is that of a lower form of the product, to which no way was calculated."]}}]}, "HfO₂": {"cell": "2.39 nm², 210 atoms before the gas, 1×1 k-points and 540 eV", "whole_molecule": {"held_by": "2 bonds between its Hf and the face's O, 1 bond between its O and the face's Hf and 3 hydrogen bonds between its O and the face's H", "shortest_distances_Å": {"its Hf to the face's O": 2.16, "its O to the face's Hf": 2.27, "its O to the face's H": 1.61}, "its_most_stretched_bond": "Hf–O, by 17%", "bader_charge_of_the_bound_molecule_e": 0.02, "binding_energy_eV": {"r²SCAN+rVV10": -2.5, "rev-vdW-DF2": -1.85, "optB88-vdW": -2.44, "HSE06-D3(BJ)": -2.52, "ωB97M-V": -2.71, "spread": "0.86 eV (34%)"}, "vibrations": "calculated", "desorption": {"log10_prefactor_per_second_at_250_C": 25.4, "log10_rate_constant_per_second": {"r²SCAN+rVV10": [-3.1, 2.4, 6.1], "rev-vdW-DF2": [4.8, 8.7, 11.4], "optB88-vdW": [-2.4, 3.0, 6.5], "HSE06-D3(BJ)": [-3.2, 2.3, 6.0], "ωB97M-V": [-5.5, 0.4, 4.4], "spread": [10.3, 8.3, 7.0]}}}, "fastest_reaction_by_r²SCAN+rVV10_at_250_C": {"equation": "O–H* + Hf(OtBu)₄ → O–Hf(OtBu)₃* + tBuOH", "sort": "exchange of its OtBu with the face's O–H", "lengths_at_its_top_Å": {"O–H, parting": 1.21, "H–O, forming": 1.22, "Hf–O, forming": 2.18}, "barrier_eV": {"r²SCAN+rVV10": 0.43, "rev-vdW-DF2": 0.34, "optB88-vdW": 0.39, "HSE06-D3(BJ)": 0.38, "ωB97M-V": 0.58, "spread": "0.24 eV (56%)"}, "top_eV": {"r²SCAN+rVV10": -2.08, "rev-vdW-DF2": -1.5, "optB88-vdW": -2.05, "HSE06-D3(BJ)": -2.13, "ωB97M-V": -2.12, "spread": "0.63 eV (30%)"}, "reaction_energy_with_the_by_product_in_the_gas_eV": {"r²SCAN+rVV10": -1.41, "rev-vdW-DF2": -1.07, "optB88-vdW": -1.36, "HSE06-D3(BJ)": -1.52, "ωB97M-V": -1.38, "spread": "0.45 eV (32%)"}, "desorption_barrier_of_the_by_product_eV": {"r²SCAN+rVV10": 0.82, "rev-vdW-DF2": 0.6, "optB88-vdW": 0.87, "HSE06-D3(BJ)": 0.81, "ωB97M-V": 0.93, "spread": "0.33 eV (40%)"}, "vibrations": "calculated", "log10_prefactor_per_second_at_250_C": 13.3, "notes_on_the_results": {"doubts": ["A neighbouring proton served, and at the path's end its group hasn't got the reacting group's own in return."]}}, "log10_rate_of_the_fastest_reaction_per_site_per_second": {"r²SCAN+rVV10": [4.1, 4.0, 4.0], "rev-vdW-DF2": [4.1, 4.0, 3.7], "optB88-vdW": [4.1, 4.0, 4.0], "HSE06-D3(BJ)": [4.1, 4.0, 4.0], "ωB97M-V": [4.1, 4.0, 4.0], "spread": [0.0, 0.0, 0.3]}, "other_reactions": [{"equation": "Hf(OtBu)₄ → Hf(OtBu)₃* + OtBu*", "doubts": ["Its top is the highest structure on the lowest way through all that DFT's search calculated, and may be no true saddle.", "Some of these results are doubtful; see the notes after them."], "r²SCAN+rVV10": {"top_eV": -1.57, "reaction_energy_eV": -1.97}, "notes_on_the_results": {"doubts": ["At 250 °C its product mostly falls back.", "Its reaction energy is that of a lower form of the product, to which no way was calculated."]}}]}}, "comparison": {"about": "These are calculated steps on ideal slabs, and no forecast of whether or where a film grows, even where the methods agree. A rule that we built on such steps called 22 of 50 published cases of selective deposition rightly (44%), where always saying “no selectivity” gets 25. What follows comes from the same states as the rates above. The precursor's uptake is how often an empty site gains it for at least a second. Where the bound molecule stays that long, every collision is assumed to count, less any that a calculated saddle before that state turns back. Otherwise it's the collisions times the chance of its likeliest reaction that leaves its central atom there. It has a range where a product can fall back or carry that atom off, or where the whole molecule, if it ignored its neighbours, would fill most sites but leaves within a second, as the further step that uses that state up takes a second or no time. Where r²SCAN+rVV10 has a by-product leave within that second, its calculated exit is the further step, and gives no range.", "log10_of_the_precursor's_uptake_on_TiSi₂(001)_over_that_on_HfO₂": {"r²SCAN+rVV10": [0.0, 0.0, 0.0], "rev-vdW-DF2": [0.0, 0.0, 0.3], "optB88-vdW": [0.0, 0.0, 0.0], "spread": [0.0, 0.0, 0.3]}, "at_250_C": "By r²SCAN+rVV10, on TiSi₂(001) the precursor binds by 3.5 eV and stays, and is assumed to be taken up at every collision, which is an upper limit, as any barrier on its way in is left out. On HfO₂ the precursor is taken up by reacting (O–H* + Hf(OtBu)₄ → O–Hf(OtBu)₃* + tBuOH), at about 10^4 s⁻¹. Its calculated uptake is within tenfold on the two by all 3 methods. It's over 1 s⁻¹ on both by all 3 methods."}, "run_times": {"about": "Measured hours of all the calculations that this pair draws on, most of which other records share. A card is a GPU.", "programs": ["dft", "dft", "PET-MAD-S 1.6.0", "dft-python", "simple-dftd3 1.7"], "r²SCAN+rVV10": {"core_hours": 2534.81}, "rev-vdW-DF2": {"core_hours": 48.11}, "optB88-vdW": {"core_hours": 44.28}, "HSE06-D3(BJ)": {"core_hours": 0.1, "card_hours": 0.17}, "ωB97M-V": {"core_hours": 0.22, "card_hours": 0.57}, "searches, and other runs": {"core_hours": 429.04, "card_hours": 0.13}}}